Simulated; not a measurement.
{"film": "amorphous Ga–Zn oxide (Ga:Zn = 2:1)", "defect": "an oxygen vacancy", "series": "Oxygen vacancies in amorphous Ga–Zn oxide (Ga:Zn = 2:1), from site to site", "method": "Plane-wave PAW DFT in our DFT code, at the one k-point (¼, ¼, ¼) and at the film's own fixed lattice. r²SCAN found the structures, with the middle of a smooth cutoff at 330 eV in the searches and then at 540 eV. HSE06, DD-PBE0 and HISS are single points at those structures, at 510 eV. DD-PBE0 has 1/ε∞ = 0.313 of exact exchange, by the film's calculated ε∞, and HISS is a double range-separated hybrid. An even number of electrons was relaxed without spin, and then tested for a lower magnetic state in r²SCAN, but in the hybrids only at saddles with a narrow gap. \"HSE06, relaxed\" is no single point, but has each structure converged again in HSE06. At each charge DFT relaxed starting structures about the site, and for a full shell that stayed there a learned potential proposed more. The lowest form at the site was taken, which needn't be the lowest in the cell. Where hops were searched, it then settled, step by step, into any lower minimum that it reaches with its electrons kept, either over less than 0.2 eV or, if that minimum is no hop away, by a way no higher than its lowest hop. Values are for the settled form unless they say otherwise. A vacancy lies at that O site of the perfect film which is left over when all O are matched to those by the least movement, so it can move while trapped electrons stay on some of the same metals. An ionised one often settles at another site, and its main level then includes that move. Annealing, which wasn't done, would let an ionised one find lower sites and the glass close up further about it, and so raise its levels. A formation energy has the Fermi level at the conduction edge, counts O from ½O₂ and H from ½H₂ at rest, and has Kumagai and Oba's correction for a charge's images. A level (q/q′) is the Fermi level at which those charges tie. Levels are counted from the same method's conduction edge in the perfect cell, with its atoms at rest, so a negative one is in the gap and a positive one in the band. That edge is at Γ, from a 2×2×2 mesh. Electrons that spread over more than a quarter of the atoms are the band's, and give no value. Atoms' shares and charges, lengths and harmonic wavenumbers are r²SCAN's. A free energy adds the ideal gas and three modes for each atom that comes or goes, and no other change in the film's vibrations or edges. To see whether the glass itself had relaxed, each full shell's form was undone, with any missing O put back in the best of up to 25 holes. A form one hop away wasn't, and may include such a gain. It's the end of one of the lowest few hops, and others may end lower. In, Ga and Zn count as bonded to O within 2.65, 2.35 and 2.5 Å, and to H within 2.45, 2.2 and 2.25. A bond to O is broken or made if it passes that by 0.15 Å on both sides. Coordinates are in Å from the O, the vacant site, the H or the middle of two H.", "film's_making": "The film is modelled by 8 cubic, periodic and stoichiometric cells of 168 atoms, with no surface and no hydrogen of their own. A learned potential cooled each from a melt, at 10 K/ps from 1,900 to 700 K, at no pressure. r²SCAN relaxed the cells to zero pressure, though a cube keeps a shear stress of about 1 GPa, and aged them: it put a vacancy (neutral, and +2) or a proton at each O, or a hydride beside each metal atom, relaxed, undid that and relaxed again, and kept any form that was over 0.04 eV lower with no O–O or metal–metal bond. A wider search can still find lower ones. A sputtered or ALD film isn't made so, and its structure may differ.", "known_errors": "At 34 sites r²SCAN's search was repeated with twice the effort and another seed. Of their 60 forms, 49 kept their energy within 0.05 eV. Seven came out lower, by up to 0.4 eV (about 30% of r²SCAN's gap), and four higher, by up to 0.75. Forms in five compositions were relaxed again in cells eight times as large, in r²SCAN at the lower cutoff and with no new search. Some bare vacancies then gave their electrons to the band, and fell by 0.4 to 1.5 eV (30% of r²SCAN's gap or more), so the small cell can hold forms that a film wouldn't. They were all three neutral ones whose filled level lay within 0.3 eV of the conduction edge, three of 13 from there to 0.7, and seven of nine at +1 within 0.6, but none of 13 deeper forms. With electrons kept at the defect, 39 levels moved by 0.05 eV (root mean square; 4% of that gap), and 81 formation energies by 0.06, but 20 others, in which more than five atoms move over 0.5 Å, by 0.18 (15%). At the same structures, 16 r²SCAN levels differed in VASP by 0.04 eV, and 40 formation energies by 0.07 (root mean squares; 3 and 5% of the gap). From each method's conduction edge, 29 levels lay on average 0.57 eV higher in r²SCAN than in the RPA with G₀W₀'s edge, and 0.40 higher in HSE06 (19 and 14% of G₀W₀'s gap). DD-PBE0's and HISS's differed from the RPA's by 2 and 5% of it (root mean squares), though their gaps are 17% wider. Where the ionised vacancy barely stays at its site, how far it settles depends on the search. ", "lab_check": "We found no measured thermodynamic level or formation energy of this defect in an amorphous film, so those and their trends with composition are unchecked. In crystalline ZnO, each method makes the vacancy deep, with no stable +1 charge, as is observed. Its filled level's depth there was 32% (1.0 eV) less than its absorption peak's energy in HSE06, which misses our bar of 0.8 eV, and 9 to 11% less in DD-PBE0 and HISS. With no bar set, 53 neutral vacancies' filled levels in amorphous InGaZnO₄ were compared with the mean optical depths of states in two sorts of transistor, which were put down to vacancies only by comparison with DFT. On average HSE06's were 17 and 31% too shallow, DD-PBE0's 36 and 13% too deep, and HISS's within 15%. HSE06's gap of amorphous InGaZnO₄ is 21% under measured ones, and DD-PBE0's and HISS's are 8 to 9% over.", "cell": {"atoms": "Ga48 Zn24 O96", "side_Å": 12.8, "film's_density_g/cm³": 5.08}, "site": "cell 4, site 161 (Ga2Zn), an O that was chosen at random, apart from its cell's others", "that_O_in_the_perfect_film": {"its_metals_(and_how_many_O_each_has)": "Ga at 1.82 Å (4 O), Ga at 1.95 Å (5 O), Zn at 1.98 Å (4 O)", "Bader_charge_e": -1.31, "electron's_potential_energy_over_the_mean_at_O_eV": 0.25, "atoms_within_3.5_Å_xyz": "O 0.00 0.00 0.00; Ga -1.08 -0.89 -1.16; Ga 0.20 0.87 1.73; Zn 1.87 -0.36 -0.53; O 2.16 0.81 1.23; O -0.83 -0.51 2.65; O -1.31 -2.55 -0.47; O 1.74 0.67 -2.26; O -0.44 2.46 -1.64; O -0.76 2.44 1.59; O -0.21 -1.34 -2.86; O -2.42 -0.02 -2.11; Ga -1.28 2.95 -0.09; O 1.54 -3.00 0.66"}, "cell's_gap_eV": {"r²SCAN": 1.93, "HSE06": 3.16, "DD-PBE0": 4.5, "HISS": 4.12, "HSE06, relaxed": 3.23}, "calculated_static_permittivity_in_the_correction": 10.4, "charges": [{"charge": "+2", "starting_structures": "27, of which 1 went to another place or bonding", "film's_change": {"furthest_move": "O by 1.60 Å", "move_over_0.5_Å": "3 O, 1 Ga and 3 Zn", "bonds_broken": "1 Ga–O and 2 Zn–O", "bonds_made": "2 Ga–O and 5 Zn–O"}, "atoms_within_3.5_Å_xyz": "O -0.86 1.11 -0.93; Ga -1.21 -0.72 -1.35; Ga 0.15 1.09 2.12; O 1.93 0.69 1.51; O -1.16 -2.32 -0.46; O -0.80 -0.43 2.67; Zn 2.64 -1.03 0.52; Ga -1.47 2.67 -0.02; O -0.93 2.48 1.73; O -0.18 -1.23 -2.91; O 2.04 0.45 -2.52; O 1.73 -2.83 0.65", "formation_energy_eV": {"r²SCAN": 4.27, "HSE06": 4.59, "DD-PBE0": 5.75, "HISS": 5.63, "HSE06, relaxed": 4.66}, "of_which_the_images'_correction_in_r²SCAN_eV": 0.47, "a_lower_form_one_hop_away": {"hop": "the vacancy moves", "barrier_in_r²SCAN_eV": 0.45, "formation_energy_eV": {"r²SCAN": 4.08, "HSE06": 4.48, "DD-PBE0": 5.62, "HISS": 5.48, "HSE06, relaxed": 4.5}}}, {"charge": "+1", "starting_structures": "3, of which 1 gave electrons to the conduction band", "trapped_electrons": {"of_the_highest_filled_level": "Ga with 3 O has 38% (and gains 0.56 e), Zn with 3 O has 9% (and gains 0.09 e)", "closest_of_those_metals": "Ga–Zn at 2.96 Å, against 3.07 in the perfect film"}, "film's_change": {"furthest_move": "Zn by 0.61 Å", "move_over_0.5_Å": "1 Zn and 1 O", "bonds_broken": "1 Ga–O", "bonds_made": "1 Zn–O"}, "trapped_electrons'_Kohn–Sham_level_eV": {"r²SCAN": -1.33, "HSE06": -2.02, "DD-PBE0": -3.22, "HISS": -2.69, "HSE06, relaxed": -2.03}, "formation_energy_eV": {"r²SCAN": 4.7, "HSE06": 4.89, "DD-PBE0": 5.57, "HISS": 5.67, "HSE06, relaxed": 4.92}, "of_which_the_images'_correction_in_r²SCAN_eV": 0.16}, {"charge": "0", "starting_structures": "27", "trapped_electrons": {"of_the_highest_filled_level": "Ga with 3 O has 26% (and gains 0.76 e), Zn with 3 O has 20% (and gains 0.42 e)", "closest_of_those_metals": "Ga–Zn at 2.43 Å, against 3.07 in the perfect film"}, "film's_change": {"furthest_move": "Zn by 0.52 Å", "move_over_0.5_Å": "1 Zn", "bonds_made": "1 Zn–O"}, "atoms_within_3.5_Å_xyz": "Ga -0.83 -0.93 -1.17; Zn 1.52 -0.51 -0.67; Ga 0.31 1.11 2.08; O 2.01 0.82 1.32; O -0.36 2.31 -1.50; O -0.76 -0.37 2.65; O -1.37 -2.57 -0.52; O 1.78 0.63 -2.33; O -0.79 2.49 1.68; O -2.30 -0.15 -2.11; Ga -1.27 2.96 -0.05; O -0.13 -1.45 -3.02; O 1.52 -3.05 0.63", "trapped_electrons'_Kohn–Sham_level_eV": {"r²SCAN": -1.3, "HSE06": -2.02, "DD-PBE0": -3.18, "HISS": -2.6, "HSE06, relaxed": -2.08}, "formation_energy_eV": {"r²SCAN": 3.93, "HSE06": 3.76, "DD-PBE0": 3.88, "HISS": 4.18, "HSE06, relaxed": 3.75}}], "level_(+2/0)_from_the_conduction_edge_eV": {"r²SCAN": -0.17, "HSE06": -0.42, "DD-PBE0": -0.93, "HISS": -0.73, "HSE06, relaxed": -0.46}, "that_level_with_the_lower_forms_one_hop_away_eV": {"r²SCAN": -0.08, "HSE06": -0.36, "DD-PBE0": -0.87, "HISS": -0.65, "HSE06, relaxed": -0.37}, "stable_charge_at_the_conduction_edge,_before_any_hop": {"r²SCAN": "0", "HSE06": "0", "DD-PBE0": "0", "HISS": "0", "HSE06, relaxed": "0"}, "those_methods_agree_on_it": true, "levels_with_every_charge_at_the_chosen_site_eV": {"(+2/+1)": {"r²SCAN": 0.43, "HSE06": 0.29, "DD-PBE0": -0.17, "HISS": 0.04, "HSE06, relaxed": 0.26}, "(+1/0)": {"r²SCAN": -0.77, "HSE06": -1.13, "DD-PBE0": -1.69, "HISS": -1.49, "HSE06, relaxed": -1.17}}, "correlation_energy_U_there,_the_second_electron's_level_less_the_first's_eV": {"r²SCAN": -1.2, "HSE06": -1.43, "DD-PBE0": -1.52, "HISS": -1.53, "HSE06, relaxed": -1.43}, "notes": ["At charge +2, the film doesn't go back once the defect is undone, but in r²SCAN stays 0.47 eV over where it began."], "note_on_the_runs": "A run of rough relaxations has up to four, with the time of all and the steps of the longest.", "run_times": ["rough r²SCAN relaxations of a search, in our DFT code, 26 runs (167 to 168 atoms): 118 to 1,854 s each on 4 vCPUs (AMD EPYC, Intel Xeon).", "relaxations with a learned potential, and not DFT, 2 runs (167 atoms): 5 to 6 s each on one shared H100.", "r²SCAN relaxation and single point, in our DFT code, 4 runs (167 to 168 atoms): 157 to 661 s each on 8 vCPUs (AMD EPYC, Intel Xeon).", "single points in HSE06, DD-PBE0, HISS, with the search for lower states, in our DFT code, 3 runs (167 atoms): 39 to 106 s each on one H100.", "HSE06 relaxation and single point, in our DFT code, 3 runs (167 atoms): 20 to 43 s each on one H100.", "the molecule O₂ in each method, in our DFT code (2 atoms): 43 s on one H200.", "r²SCAN force constants by finite differences, in our DFT code (168 atoms): 168 s on 8 vCPUs (AMD EPYC).", "rough r²SCAN relaxations of a search, in our DFT code (168 atoms): 7 s on one H200.", "r²SCAN relaxation and single point, in our DFT code (168 atoms): 10 s on one H200.", "single points in HSE06, DD-PBE0, HISS, with the search for lower states, in our DFT code (168 atoms): 38 s on one H200.", "HSE06 relaxation and single point, in our DFT code (168 atoms): 18 s on one H200.", "single points in r²SCAN, HSE06, DD-PBE0, HISS, with the search for lower states, in our DFT code (168 atoms): 110 s on one H200.", "single points in HSE06, with the search for lower states, in our DFT code (168 atoms): 33 s on one H200."]}